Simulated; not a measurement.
{"formula": "HfTiAg", "space_group": "P4/nmm", "property": "magnetic ground state among collinear orders", "method": {"name": "r²SCAN", "program": "dft", "known_error": "On metals with no moment on V to Ni or in an f shell in our tests, it told rightly whether a magnet has a net moment or is an antiferromagnet in 4 of 7, gave moments to 7 of 18 that have no magnetic order, and made weak magnets' moments several times too large. Its competing phases and elements may have used any of our builds. Put on one zero, their energies agreed within 0.13 meV per atom in nine of ten, but about one magnetic run in fifty ended in another state."}, "notes": ["The moments are spins alone, and a site's is that within a sphere whose radius is about 0.4 of its atom's shortest bond.", "The values with spin–orbit coupling rest on a further run, with no atom moved and the spins started along c. All the others leave it out."], "caution": "Some of these results are doubtful; see the notes after them.", "structure": {"origin_choice": 2, "cell": {"a": 3.471, "c": 9.31}, "sites": [["Hf", "2c", 0.25, 0.25, 0.2506], ["Ti", "2c", 0.25, 0.25, 0.9342], ["Ag", "2c", 0.25, 0.25, 0.5806]], "relaxed_in": "r²SCAN", "starting_structure": "a calculated one from the Alexandria database"}, "values": {"magnetic_order": "antiferromagnetic", "kind_of_order_is_decided_in_this_method": false, "net_moment_μB_per_formula_unit": 0.0, "site_moments_μB": {"Hf": [0.03, -0.03], "Ti": [0.39, -0.39]}, "with_spin_orbit": {"sizes_of_spin_moments_μB": {"Ti": 0.38}}, "without_it_on_the_same_k_points": {"sizes_of_spin_moments_μB": {"Ti": 0.39}}, "list_of_orders": [{"order": "the ground state's order (spins opposed in half of the Ti–Ti pairs at 2.73 Å)", "energy_meV_per_magnetic_atom": -2.3}, {"order": "no moments", "energy_meV_per_magnetic_atom": 0}]}, "ground_state": {"method": "r²SCAN", "program": "dft", "energy_above_hull_meV_per_atom": 30}, "notes_on_the_results": {"notes": ["By their coarse meshes of k-points, the list's energies can be several meV off.", "The magnetic order is undecided, since the lowest states are too close to rank with confidence. The values are for one of them. Spins are opposed in half of the Ti–Ti pairs at 2.74 Å and in half at 3.47 Å. The spins form (100) layers 1.7 Å apart, two up and two down. Only some starts reach its moments, and DFT often gives such a metal moments that the real one lacks, so this one's may not be real.", "This is the lowest state found from nine collinear starts. The list's distances and energies, per Ti, are from rougher runs with fewer k-points, on the structure relaxed from parallel spins. With the two compared states relaxed and with the full k-points, this state lies 3.2 meV per Ti below the state without moments.", "In its magnetic order, a distortion strains the crystal by up to 0.5% and shifts atoms by up to 0.02 Å, which is averaged out in the structure that is given."]}}